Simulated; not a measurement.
{"formula": "Ca3LaPt4", "space_group": "P4/mmm", "property": "Bader charges", "method": {"name": "r²SCAN, with Bader's analysis of the density", "program": "our DFT code", "known_error": "In our tests on over 100 crystals, our DFT code's and VASP's mean charges of an element differed by 0.01 e in the median, and by about 0.3 e at most, in perchlorates, where our DFT code's match a calculation with all the electrons."}, "notes": ["A Bader charge is not an oxidation state: in a salt it's usually smaller, and in an alloy it also counts how the atoms share the space.", "Our own script averages the atoms' charges, and gives any maximum of the density on a bond between two like atoms of a non-metal or metalloid to those atoms.", "Electrons between the atoms, as in an electride, count as an atom's unless the density has a maximum there.", "The values leave out spin–orbit coupling."], "values": {"mean_charges_e": {"Ca": 1.38, "La": 1.53, "Pt": -1.41}, "mean_basin_volumes_Å3": {"Ca": 12.7, "La": 19.8, "Pt": 29.0}}, "structure": {"cell": {"a": 4.984, "c": 7.004}, "sites": [["Ca", "1a", 0, 0, 0], ["Ca", "1b", 0, 0, 0.5], ["Ca", "1c", 0.5, 0.5, 0], ["La", "1d", 0.5, 0.5, 0.5], ["Pt", "4i", 0, 0.5, 0.2484]], "relaxed_in": "r²SCAN", "starting_structure": "a calculated one from the Alexandria database"}, "ground_state": {"method": "r²SCAN", "program": "our DFT code", "energy_above_hull_meV_per_atom": 38, "magnetic_order": "none"}, "run_times": {"this_property": ["Our DFT code, r²SCAN single point with Bader charges (8 atoms, 490 k-points): 18 s on 4 vCPUs (AMD EPYC)."]}}